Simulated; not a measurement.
{"formula": "Rb2NaGaAs2", "space_group": "Ibam", "property": "effective masses", "method": {"name": "r²SCAN+rVV10 without spin–orbit coupling or phonons, as the bare bands' conductivity masses, averaged over each edge's carriers at 300 K", "program": "The DFT code and BoltzTraP2 26.3.1", "known_error": "In our tests against HSE06 with spin–orbit coupling, r²SCAN's mean masses were 8% off for the electrons of 12 semiconductors and 13% off for the holes of nine, which were mostly too light."}, "notes": ["A carrier's mass is the harmonic mean over directions.", "The distance to the next band is the least at one k-point, among the states within 0.1 eV of the edge.", "Coordinates of k are in the reciprocal axes of the conventional cell.", "The remaining notes are on the crystal's structure and ground state.", "The gap in r²SCAN+rVV10 is typically 20 to 30% too narrow, by our tests."], "values": {"electron_mass_mₑ": 0.16, "electron_masses_by_direction_mₑ": {"along c": 0.15, "along a": 0.16, "along b": 0.18}, "electron_density_of_states_mass_mₑ": 0.15, "effective_density_of_conduction_states_at_300_K_per_cm3": 1.5e+18, "conduction_bottom_at": "Γ", "distance_to_the_next_conduction_band_eV": 0.39, "hole_mass_mₑ": 1.4, "hole_masses_by_direction_mₑ": {"along a": 0.61, "along c": 2.2, "along b": 8.0}, "hole_density_of_states_mass_mₑ": 3.7, "effective_density_of_valence_states_at_300_K_per_cm3": 1.8e+20, "valence_top_at": "near k = (0, 0.67, 0)", "distance_to_the_next_valence_band_eV": 0.05}, "structure": {"cell": {"a": 6.783, "b": 15.33, "c": 6.604}, "sites": [["Rb", "8j", 0.2352, 0.1726, 0], ["Na", "4a", 0, 0, 0.25], ["Ga", "4b", 0.5, 0, 0.25], ["As", "8j", 0.2021, 0.4101, 0]], "relaxed_in": "r²SCAN+rVV10", "starting_structure": "a calculated one, made by putting other elements into a structure from the Materials Project or the Crystallography Open Database and relaxing it with the learned potential PET-OMat"}, "ground_state": {"method": "r²SCAN+rVV10", "program": "dft", "energy_above_hull_meV_per_atom": 0, "magnetic_order": "none"}, "run_times": {"this_property": ["r²SCAN+rVV10 single point with band energies, 6 runs (12 atoms, 32 k-points): from 7 s (bands at 32 k-points) to 44 s (bands at 320 k-points) on 16 vCPUs, summing to 2.5 min.", "r²SCAN+rVV10 single point with band energies (12 atoms, 32 k-points, bands at 1 k-point): 13 s on 4 vCPUs (Intel Xeon).", "BoltzTraP2, band interpolation and Boltzmann transport (12 atoms, 6 bands, 704 irreducible k-points): 14 s on 4 vCPUs (Intel Xeon).", "Together these used 41 vCPU-minutes."]}}